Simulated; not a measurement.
{"material": "amorphous SiO₂/largely crystalline HfO₂ with an oxide layer of 50% Nb and 50% Ta", "family": "dipole layers between amorphous silica and largely crystalline hafnia", "design": {"dopant": "Nb", "codopant": "Ta", "share": 50}, "added_cations_1e14_per_cm2": {"Nb": 3.63, "Ta": 3.63}, "method": "Learned potentials made this structure. NEP89 quenched the two films, and PET-MAD relaxed them, and then, with every mass set to 25 u, melted the middle of the stack at 5000 K, held it at 3200 K for 4.5 ps, cooled it to 1400 K in 9 ps and then to 100 K, and relaxed it. r²SCAN at 500 eV (PAW, Γ point, dipole correction) then relaxed it for up to 12 steps, towards 0.12 eV/Å. Atoms tagged 0 stayed where the potentials put them, and those tagged 2 moved as one body. The undoped stacks' and crystalline oxides' values were calculated beforehand in the DFT code, with the same PAW files. A threshold shift is the vacuum step of a blank, which is the same stack with a layer of HfO₂, less this stack's.", "check_against_measurements": "This method missed its check: for six elements, differences between mean shifts were 0.32 V off, where 0.25 was allowed and predicting no change gives 0.44. That supports a large change's direction, and not its size. The other quantities are unchecked. No measured shift was compared for Nb.", "limits": "There is no silicon channel, gate metal or fixed charge, and the layer was put at the interface by hand. The potentials have no explicit long-range electrostatics. PET-MAD's energies favour large dipoles more than r²SCAN's do, so it probably exaggerates differences between layers. The slab's free faces can set its gap. The melt's height is fixed by an assumed volume for each oxide, which the added thickness mostly repeats.", "note": "This is one small glass. Its step scatters from glass to glass by 0.6 to 1.2 V, depending on the layer, so only the mean of many is a prediction. A state's shares are as the DFT code divides it among the atoms, and another division would give other shares.", "zero_of_the_shifts": "The blank only adds HfO₂ to HfO₂, which should shift nothing, yet its vacuum step lies 0.26 ± 0.05 V from that of the stack with no layer, for an unknown cause. So the zero of these shifts is unsure by about that much, and those from the blank were mostly more negative than the measured ones. This layer's mean shift is negative from the blank and positive from the stack with no layer, so the calculation doesn't show which way it moves a threshold.", "threshold_shift_of_all_cells_V": {"mean": -0.201, "standard_error": 0.067, "cells": 128, "mean_from_the_stack_with_no_layer": 0.063}, "r2SCAN": {"vacuum_step_hafnia_less_silica_eV": -0.142, "slab_gap_eV": 2.997, "highest_filled_state_shares": {"O": 0.94, "Si": 0.0, "Hf": 0.06, "Nb": 0.0, "Ta": 0.0}, "lowest_empty_state_shares": {"O": 0.31, "Si": 0.01, "Hf": 0.03, "Nb": 0.64, "Ta": 0.01}, "threshold_shift_V": -1.553, "largest_force_left_eV_per_angstrom": 0.074, "dopants": {"Nb": {"effective_coordination_number": 4.53, "oxygen_bond_angstrom": 1.909, "share_of_its_oxygens_on_Si": 0.12, "share_of_its_oxygens_on_Hf": 0.5}, "Ta": {"effective_coordination_number": 5.36, "oxygen_bond_angstrom": 1.946, "share_of_its_oxygens_on_Si": 0.11, "share_of_its_oxygens_on_Hf": 0.56}}, "Si_O_Si_bridges": 45, "oxygens_on_one_Si": 6, "O_O_bonds": 0}, "structure_from_the_learned_potentials": {"cell_angstrom": [10.5, 10.5, 30.0], "elements": "O O O O O Si Si O O O O O O O Si O O Si O O O Si Si Si Si O O Si O O O Si O Si O O O O O O O Si O O O Si O Si O O Si Si O O Si O Si O O Si Si O O O Si O Si O O Si O Si O O O O Hf Hf O Hf Hf O O O O O O O O Hf O O Hf Hf O Hf O Hf Hf O O O Hf O Hf Hf O Hf O Hf O O O O Hf O Hf Hf O Hf O Hf O Hf O O O O O O O O O O O O O O O Hf Hf Hf O O O O Nb O O O O Ta O O Nb O O Ta O O Ta O O Nb O Nb O Ta O O O O", "tags": "0001000011000001111000010111010011111001001001101011111011010011100111102112122122111112222121222111112112221121221212221112111222121122212121121111111111111111111111111111", "positions_angstrom": [[8.595, 2.858, 5.34], [7.49, 2.323, 7.651], [4.572, 2.184, 7.935], [3.521, 3.751, 12.405], [8.938, 7.068, 8.592], [7.246, 3.088, 6.242], [4.482, 1.883, 6.346], [7.182, 4.684, 6.524], [8.266, 3.33, 11.896], [5.12, 0.027, 9.327], [0.291, 10.341, 8.005], [3.583, 8.041, 5.889], [9.866, 8.601, 6.299], [5.073, 6.066, 6.453], [10.054, 2.414, 5.943], [10.474, 4.841, 11.618], [2.28, 6.097, 12.41], [5.189, 1.644, 9.376], [4.102, 2.081, 10.461], [5.875, 2.416, 5.662], [7.478, 7.368, 6.49], [3.532, 6.531, 6.493], [8.811, 2.454, 8.573], [5.369, 7.584, 11.214], [6.568, 6.095, 7.027], [9.051, 3.76, 9.483], [2.809, 10.217, 10.668], [3.004, 3.052, 11.025], [2.935, 6.519, 8.013], [2.964, 4.392, 10.114], [10.207, 0.818, 5.605], [3.209, 9.513, 6.476], [1.749, 2.069, 11.314], [10.192, 9.049, 11.827], [1.758, 4.97, 15.409], [2.768, 0.737, 13.337], [9.025, 1.147, 9.499], [2.65, 5.409, 5.679], [6.499, 6.269, 8.648], [6.545, 2.165, 10.164], [4.184, 0.282, 6.101], [2.167, 3.931, 6.22], [1.277, 6.174, 9.831], [8.343, 9.506, 8.118], [10.048, 2.59, 7.553], [7.686, 6.758, 9.65], [5.912, 2.706, 12.789], [9.527, 10.202, 9.015], [8.215, 5.754, 10.778], [0.786, 3.398, 5.517], [3.8, 5.358, 12.421], [2.066, 0.537, 11.866], [9.804, 9.272, 10.283], [4.291, 8.166, 10.154], [0.907, 6.158, 11.408], [2.064, 4.099, 7.854], [3.809, 9.572, 9.547], [0.746, 10.199, 12.221], [1.741, 9.798, 5.881], [9.035, 4.387, 10.968], [8.673, 8.107, 7.323], [3.147, 9.31, 8.079], [0.245, 7.526, 11.918], [7.618, 0.811, 12.211], [8.084, 10.422, 13.476], [3.262, 2.797, 5.815], [2.335, 5.307, 8.925], [6.858, 7.812, 10.58], [8.829, 0.796, 14.633], [7.049, 2.253, 11.752], [8.993, 9.225, 12.873], [0.245, 10.005, 6.415], [3.862, 2.674, 24.593], [10.089, 0.877, 18.897], [7.79, 2.653, 20.238], [1.421, 2.673, 24.653], [8.758, 0.923, 20.492], [2.57, 4.423, 24.228], [9.07, 7.922, 22.639], [1.108, 9.645, 19.469], [10.482, 6.172, 23.129], [9.111, 9.678, 24.589], [1.358, 3.337, 17.376], [4.675, 6.177, 20.906], [10.214, 6.244, 21.077], [3.822, 8.274, 14.79], [2.582, 9.778, 20.798], [9.11, 2.677, 24.592], [6.669, 2.675, 24.646], [2.569, 0.922, 24.227], [6.35, 0.925, 22.828], [7.776, 6.165, 20.333], [7.816, 4.424, 24.22], [2.748, 4.824, 17.4], [1.42, 9.671, 24.652], [10.483, 2.674, 23.123], [9.073, 0.931, 22.635], [0.951, 2.524, 19.281], [3.806, 0.938, 20.405], [4.332, 4.179, 18.337], [10.003, 7.854, 18.955], [6.156, 6.982, 15.934], [2.569, 7.921, 24.229], [7.289, 7.024, 13.759], [2.527, 6.664, 14.727], [5.232, 6.175, 23.119], [6.346, 4.425, 22.829], [7.817, 7.924, 24.221], [4.253, 8.446, 18.632], [5.17, 3.354, 14.486], [3.822, 0.925, 22.641], [1.914, 7.587, 19.965], [6.67, 6.175, 24.644], [3.863, 9.677, 24.598], [8.671, 7.966, 20.57], [3.821, 7.929, 22.642], [3.9, 8.105, 20.534], [7.819, 0.925, 24.218], [1.098, 0.924, 22.837], [10.485, 9.672, 23.122], [10.162, 4.434, 19.246], [8.684, 4.379, 20.584], [5.041, 2.633, 21.002], [5.232, 2.674, 23.12], [3.249, 6.667, 16.615], [2.133, 0.849, 18.998], [10.284, 2.541, 21.003], [1.096, 4.425, 22.842], [1.422, 6.172, 24.66], [3.865, 6.175, 24.596], [10.242, 9.638, 20.997], [6.67, 9.675, 24.647], [2.264, 5.079, 19.417], [5.028, 9.728, 21.037], [9.067, 4.431, 22.636], [3.818, 4.429, 22.639], [9.111, 6.174, 24.6], [6.844, 9.764, 14.251], [1.098, 7.919, 22.84], [3.509, 8.74, 16.905], [5.231, 9.676, 23.123], [4.057, 4.257, 20.346], [0.76, 2.662, 14.415], [6.348, 7.926, 22.83], [0.764, 0.75, 16.083], [7.63, 0.758, 17.418], [5.81, 0.637, 17.052], [9.424, 2.743, 16.653], [5.73, 1.852, 15.655], [4.238, 5.51, 13.974], [2.59, 2.759, 20.451], [10.413, 7.833, 16.788], [7.769, 9.677, 20.267], [6.606, 4.417, 15.253], [2.329, 1.344, 15.138], [1.537, 8.88, 17.545], [9.339, 4.898, 14.797], [0.709, 6.2, 19.45], [9.439, 9.431, 16.719], [4.866, 6.004, 11.401], [5.789, 8.229, 14.542], [0.859, 7.689, 15.147], [0.804, 6.154, 17.522], [9.369, 0.839, 16.453], [3.358, 2.898, 15.356], [0.143, 3.835, 15.618], [5.229, 8.248, 12.656], [7.672, 5.965, 15.224], [4.925, 0.946, 18.627], [3.359, 0.247, 16.205], [8.833, 6.812, 16.5], [5.508, 9.395, 16.365]]}, "structure_after_r2SCAN": {"cell_angstrom": [10.5, 10.5, 30.0], "elements": "O O O O O Si Si O O O O O O O Si O O Si O O O Si Si Si Si O O Si O O O Si O Si O O O O O O O Si O O O Si O Si O O Si Si O O Si O Si O O Si Si O O O Si O Si O O Si O Si O O O O Hf Hf O Hf Hf O O O O O O O O Hf O O Hf Hf O Hf O Hf Hf O O O Hf O Hf Hf O Hf O Hf O O O O Hf O Hf Hf O Hf O Hf O Hf O O O O O O O O O O O O O O O Hf Hf Hf O O O O Nb O O O O Ta O O Nb O O Ta O O Ta O O Nb O Nb O Ta O O O O", "tags": "0001000011000001111000010111010011111001001001101011111011010011100111102112122122111112222121222111112112221121221212221112111222121122212121121111111111111111111111111111", "positions_angstrom": [[8.595, 2.858, 5.34], [7.49, 2.323, 7.651], [4.572, 2.184, 7.935], [3.504, 3.76, 12.389], [8.938, 7.068, 8.592], [7.246, 3.088, 6.242], [4.482, 1.883, 6.346], [7.182, 4.684, 6.524], [8.279, 3.286, 11.848], [5.123, 0.031, 9.324], [0.291, 10.341, 8.005], [3.583, 8.041, 5.889], [9.866, 8.601, 6.299], [5.073, 6.066, 6.453], [10.054, 2.414, 5.943], [10.471, 4.813, 11.568], [2.273, 6.113, 12.234], [5.194, 1.644, 9.366], [4.116, 2.113, 10.441], [5.875, 2.416, 5.662], [7.478, 7.368, 6.49], [3.532, 6.531, 6.493], [8.811, 2.454, 8.573], [5.345, 7.564, 11.102], [6.568, 6.095, 7.027], [9.024, 3.785, 9.444], [2.879, 10.206, 10.725], [2.987, 3.037, 11.012], [2.935, 6.519, 8.013], [2.94, 4.408, 10.132], [10.207, 0.818, 5.605], [3.209, 9.513, 6.476], [1.742, 2.038, 11.26], [10.199, 9.044, 11.829], [1.556, 4.988, 15.047], [2.726, 0.873, 13.379], [9.04, 1.153, 9.493], [2.65, 5.409, 5.679], [6.499, 6.269, 8.648], [6.568, 2.169, 10.092], [4.184, 0.282, 6.101], [2.167, 3.931, 6.22], [1.205, 6.154, 9.742], [8.343, 9.506, 8.118], [10.048, 2.59, 7.553], [7.688, 6.757, 9.649], [5.878, 2.714, 12.644], [9.527, 10.202, 9.015], [8.205, 5.75, 10.78], [0.786, 3.398, 5.517], [3.791, 5.379, 12.296], [2.09, 0.54, 11.907], [9.81, 9.288, 10.285], [4.302, 8.119, 10.001], [0.859, 6.149, 11.32], [2.064, 4.099, 7.854], [3.816, 9.575, 9.544], [0.808, 10.132, 12.225], [1.741, 9.798, 5.881], [9.019, 4.375, 10.945], [8.673, 8.107, 7.323], [3.147, 9.31, 8.079], [0.199, 7.499, 11.859], [7.589, 0.768, 12.106], [8.021, 10.409, 13.407], [3.262, 2.797, 5.815], [2.335, 5.307, 8.925], [6.86, 7.831, 10.547], [8.652, 0.826, 14.572], [7.052, 2.227, 11.685], [9.002, 9.232, 12.868], [0.245, 10.005, 6.415], [3.622, 2.585, 24.253], [9.824, 0.876, 18.492], [7.589, 2.592, 19.906], [1.18, 2.585, 24.314], [8.529, 0.853, 20.16], [2.33, 4.334, 23.888], [8.83, 7.834, 22.299], [0.923, 9.506, 19.192], [10.241, 6.083, 22.789], [8.871, 9.589, 24.249], [1.289, 3.149, 16.975], [4.469, 6.08, 20.587], [10.042, 6.134, 20.698], [3.649, 8.296, 14.601], [2.37, 9.627, 20.505], [8.87, 2.588, 24.252], [6.429, 2.586, 24.306], [2.329, 0.834, 23.887], [6.11, 0.836, 22.488], [7.602, 6.082, 19.931], [7.576, 4.336, 23.88], [2.749, 4.616, 16.965], [1.18, 9.582, 24.312], [10.243, 2.586, 22.783], [8.832, 0.842, 22.296], [0.78, 2.503, 18.979], [3.564, 0.849, 20.13], [4.271, 4.109, 18.056], [9.855, 7.798, 18.624], [6.012, 6.954, 15.724], [2.329, 7.833, 23.889], [7.07, 6.972, 13.492], [2.36, 6.68, 14.484], [4.991, 6.086, 22.779], [6.105, 4.336, 22.489], [7.576, 7.835, 23.881], [4.157, 8.36, 18.34], [5.048, 3.346, 14.314], [3.582, 0.836, 22.302], [1.774, 7.435, 19.576], [6.429, 6.087, 24.305], [3.622, 9.588, 24.259], [8.482, 7.881, 20.214], [3.581, 7.84, 22.302], [3.716, 7.996, 20.216], [7.579, 0.836, 23.879], [0.858, 0.835, 22.498], [10.245, 9.584, 22.782], [9.984, 4.317, 18.874], [8.502, 4.309, 20.232], [4.812, 2.543, 20.67], [4.992, 2.586, 22.78], [3.069, 6.585, 16.376], [1.871, 0.756, 18.758], [10.072, 2.442, 20.654], [0.856, 4.337, 22.502], [1.182, 6.084, 24.32], [3.625, 6.086, 24.256], [10.017, 9.587, 20.649], [6.43, 9.587, 24.307], [2.061, 4.888, 18.975], [4.806, 9.651, 20.702], [8.827, 4.342, 22.297], [3.578, 4.34, 22.299], [8.871, 6.085, 24.26], [6.744, 9.696, 14.064], [0.858, 7.83, 22.5], [3.341, 8.68, 16.676], [4.991, 9.587, 22.783], [3.847, 4.176, 20.03], [0.652, 2.678, 14.167], [6.107, 7.837, 22.49], [0.625, 0.737, 15.853], [7.379, 0.78, 17.225], [5.548, 0.603, 16.804], [9.304, 2.772, 16.408], [5.547, 1.761, 15.358], [4.194, 5.606, 13.838], [2.374, 2.686, 20.169], [10.243, 7.83, 16.473], [7.58, 9.591, 19.898], [6.472, 4.366, 15.112], [2.162, 1.467, 15.202], [1.383, 8.813, 17.254], [9.138, 4.879, 14.466], [0.538, 6.07, 19.042], [9.297, 9.444, 16.462], [4.886, 5.97, 11.274], [5.628, 8.214, 14.358], [0.698, 7.724, 14.842], [0.506, 6.061, 17.13], [9.141, 0.869, 16.441], [3.306, 3.12, 15.401], [-0.032, 3.858, 15.307], [5.044, 8.284, 12.483], [7.498, 5.938, 14.955], [4.68, 0.916, 18.372], [3.266, 0.301, 16.137], [8.648, 6.843, 16.17], [5.356, 9.354, 16.144]]}, "run_times": ["melt and quench of 2 cells with the learned potential PET-MAD, 64 runs (172 atoms): 2,566 to 5,999 s each on 4 vCPUs (AMD EPYC, Intel Xeon).", "r²SCAN relaxation, 128 runs (172 atoms): 135 to 1,030 s each on 16 vCPUs (AMD EPYC, Intel Xeon).", "HSE06 single point, 4 runs (172 atoms): 442 to 1,088 s each on 16 vCPUs (AMD EPYC, Intel Xeon)."]}